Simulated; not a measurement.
{"formula": "CuFeS2", "space_group": "I-42d", "property": "relaxed structure and ground state", "method": {"name": "vdW-DF2", "program": "VASP 6.6.1", "in_general": "The crystal is relaxed with density functional theory in VASP, a plane-wave PAW code, using vdW-DF2, a nonlocal van der Waals functional, with spin. DFT starts from a learned potential's guess (PET-MAD or PET-OMat) where that lies near the starting structure, and from the starting structure too where the guess goes far. A few collinear magnetic orders are tried wherever a moment survives, and the relaxation keeps the starting symmetry unless such an order lowers it. All this is at 0 K, for perfectly ordered crystals, without zero-point energy, spin–orbit coupling or a Hubbard U. VASP gives the energies, forces and stresses, and our own optimiser moves the atoms and the cell, with the stress corrected for the finite cutoff.", "caveats": ["This functional's exchange is a GGA's, which makes a magnetic insulator's gap far too narrow, or closes it. In our test rev-vdW-DF2 gave NiCl₂ 1.0 eV, where HSE06 gave 4.2.", "The ground state's runs didn't search the filling of the open d or f shell, so a state of lower energy, perhaps with a gap, may have been missed."]}, "notes": ["This functional's exchange is a GGA's, which makes a magnetic insulator's gap far too narrow, or closes it. In our test rev-vdW-DF2 gave NiCl₂ 1.0 eV, where HSE06 gave 4.2."], "structure": {"cell": {"a": 5.426, "c": 10.689}, "sites": [["Cu", "4a", 0, 0, 0], ["Fe", "4b", 0, 0, 0.5], ["S", "8d", 0.2639, 0.25, 0.125]], "relaxed_in": "vdW-DF2", "starting_structure": "a measured one from the Crystallography Open Database", "before_relaxation": {"space_group": "I-42d", "cell": {"a": 5.289, "c": 10.422}, "sites": [["Cu", "4a", 0, 0, 0], ["Fe", "4b", 0, 0, 0.5], ["S", "8d", 0.2574, 0.25, 0.125]]}}, "values": {"volume_Å3_per_atom": 19.67, "density_g_per_cm3": 3.87, "formation_energy_eV_per_atom": -0.512, "band_gap_eV": 0.07, "least_direct_gap_eV": 0.32, "magnetic_order": "antiferromagnetic", "net_spin_moment_μB_per_formula_unit": 0.0, "largest_atomic_spin_moment_μB": 3.06}, "measured": ["Measured at an unlisted temperature: a = 5.289 Å and c = 10.422 Å (Elliot, Acta Crystallographica B, 2010; COD 2104742). The relaxed volume is 7.9% larger. In the measured cell, the relaxed fractional coordinates put every atom within 0.04 Å of its measured place."], "notes_on_the_results": {"notes": ["Relaxed CuFeS₂: space group I-42d, 8 atoms in the primitive cell, 19.67 Å³ per atom, 3.87 g/cm³", "Neighbours: Cu has 4 S at 2.38 Å [CuS₄ tetrahedron]. Fe has 4 S at 2.29 Å [FeS₄ tetrahedron]. S has 2 Fe at 2.29 Å and 2 Cu at 2.38 Å. The shortest Cu–Cu distance is 3.81 Å, Cu–Fe 3.81 Å and Fe–Fe 3.81 Å.", "Formation energy: −0.512 eV per atom, from fcc Cu (space group Fm-3m), ferromagnetic bcc Fe (space group Im-3m) and orthorhombic S₈ (space group Fddd).", "Magnetism: undecided, since the states that were compared may fill their orbitals differently. The results here are for the one that ends lowest, which is antiferromagnetic, with no net moment. Spins are opposed in all of the Fe–Fe pairs at 3.81 Å and in none at 5.43 Å. The spins form alternating (001) layers, 2.7 Å apart. The moments within atomic spheres, whose radii are about 0.4 of each atom's shortest bond and so grow with it, are Fe ±3.06 μB.", "This is the lowest state found from 11 collinear starts. On the structure relaxed from parallel spins, rougher runs with fewer k-points give the states these energies in meV per Fe, by the share of Fe–Fe pairs that are opposed: this order (all at 3.83 Å and none at 5.41 Å), −352; 3/4 at 3.83 Å and half at 5.41 Å, −292; half at 3.83 Å and all at 5.41 Å, −183; half at 3.83 Å and none at 5.41 Å, −181; parallel, 0. With each relaxed and with the full k-points, this state lies 371 meV per Fe below parallel spins. The list leaves out further states, from −93 up.", "The starting symmetry leaves electrons in a partly filled degenerate level, so strains that split it were tried too, and led to this state. Parallel spins weren't found with it split alike, so the difference between the two isn't a coupling of spins alone, and isn't counted as one.", "Band gap (vdW-DF2): 0.07 eV, indirect, from a point near k = (0.47, 0.47, 0) to the zone-boundary point k = (0, 0, 1). The least direct gap is 0.32 eV, at the zone-boundary point k = (0, 0, 1). Here k is in the reciprocal axes of the conventional cell."]}, "run_times": {"this_calculation": ["VASP, vdW-DF2 single point, 13 runs (8 atoms): from 66 s (147 k-points, light settings) to 3.3 min (147 k-points, spin-polarised) on 16 vCPUs, summing to 24 min.", "VASP, vdW-DF2 single point, 4 runs (16 atoms, spin-polarised, light settings): from 86 s (72 k-points) to 2.5 min (108 k-points) on 32 vCPUs (AMD EPYC), summing to 8.0 min.", "The learned potential PET-OMat, finite-difference Hessian to precondition DFT's relaxation, 7 runs: from 8 s to 11 s (both of those: 8 atoms) on 4 vCPUs, summing to 63 s.", "VASP, vdW-DF2 relaxation, 6 runs (8 atoms, spin-polarised): from 4.3 min (75 k-points, 4 steps) to 9.2 min (75 k-points, 6 steps) on 16 vCPUs, summing to 41 min.", "VASP, vdW-DF2 relaxation (16 atoms, 36 k-points, spin-polarised, 5 steps): 9.7 min on 32 vCPUs (Intel Xeon).", "VASP, vdW-DF2 single point with band energies (8 atoms, 288 k-points, bands at 153 k-points, spin-polarised): 5.3 min on 16 vCPUs (AMD EPYC).", "Together these used 28 vCPU-hours."]}}